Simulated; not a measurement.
{"formula": "BaCa2RhIn", "space_group": "P4/mmm", "property": "optical response and colour of a metal", "method": {"name": "r²SCAN", "program": "dft", "known_error": "In our tests on 21 metals, its reflectance near 633 nm missed the measured one by 4 percentage points in the median, but by 19 to 28 in copper, TiN and AuAl₂, and in an earlier test by 38 in VN."}, "notes": ["The spectrum is that of independent particles, without local fields or spin–orbit coupling. The free electrons' damping isn't calculated, but taken as 0.1 eV. The transitions between bands are smeared by 0.1 eV, and their lifetimes, which would smooth peaks and dips, are left out.", "A reflectance is a flat surface's at normal incidence, and the colour is that of its mirror reflection in daylight. They and ε are means over polarisations. The film is free-standing and has that mean ε, and the sunlight is AM1.5G. The sphere is far smaller than the wavelength, and a value for a range is a mean over photon energy. The dip is the lowest clear local minimum from 390 to 750 nm, and its place is only rough.", "These are the figures of the magnetic order that is given, and can change much with that order. The plasma energy and colour can be far off if the moments are false.", "The lowest plasmon is taken as the first energy at which ε₁ rises through zero with an ε₂ under 2, or under 5 if that zero is sharp. The strongest peak of energy loss can lie far higher. Over 8 eV ε₁ often grazes zero, so the plasmon can be many eV wide, and another zero could have counted. Its energy hasn't been tested against measurement.", "The remaining notes are on the crystal's structure and ground state.", "r²SCAN can give a metal moments that are too large, or that the real one lacks, and can choose the wrong order."], "caution": "The crystal's structure or ground state is in some doubt; see the notes after the results.", "values": {"unscreened_plasma_energy_of_free_electrons_eV": 3.12, "least_unscreened_plasma_energy_over_polarisations_eV": 2.77, "polarisation_of_plasmon_and_onset": "along c", "lowest_plasmon_eV": 8.79, "interband_onset_eV": null, "reflectance_percent": {"450 nm": 39, "550 nm": 44, "633 nm": 45, "650 nm": 45}, "permittivity_at_633_nm": {"ε1": 0.67, "ε2": 12}, "dip_in_reflectance": {"wavelength_nm": 390, "reflectance_percent": 35}, "interband_ε2": {"0.5 eV": 29, "0.75 eV": 16, "1 eV": 14, "1.25 eV": 14, "1.5 eV": 12, "2 eV": 12, "3 eV": 7.3, "5 eV": 4.0}, "colour_CIELAB": {"L*": 72, "a*": 1, "b*": 5, "C*": 5}, "sunlight_absorbed_by_an_opaque_piece_percent": 54, "daylight_through_a_10_nm_film_percent": 40, "width_of_hyperbolic_range_eV": 0.0, "absorption_of_a_small_sphere_in_water_um2_per_um3": {"400 to 700 nm": 24, "700 to 1350 nm": 9.4}, "mean_interband_ε2_from_800_to_2500_nm": 16}, "structure": {"cell": {"a": 5.468, "c": 5.375}, "sites": [["Ba", "1a", 0, 0, 0], ["Ca", "2e", 0, 0.5, 0.5], ["Rh", "1d", 0.5, 0.5, 0.5], ["In", "1c", 0.5, 0.5, 0]], "relaxed_in": "r²SCAN", "starting_structure": "a calculated one from the Alexandria database"}, "ground_state": {"method": "r²SCAN", "program": "dft", "energy_above_hull_meV_per_atom": 53, "magnetic_order": "ferromagnetic", "kind_of_order_is_decided_in_this_method": false}, "notes_on_the_results": {"notes": ["The free electrons' plasma energy is 3.12 eV (2.8 across c and 3.7 along c). The plasmon is given for light polarised along c, where the crystal conducts best. That polarisation's ε₁ first rises through zero at 1.64 eV, but with an ε₂ of 13 that is too damped to count as a plasmon. The lowest zero that is sharp, or has little loss, is the plasmon at 8.79 eV.", "For light polarised along c, the ε₂ of the transitions between bands is already over 1 at 0.3 eV, the lowest energy that is looked at, so no onset is given. A clear window, in which it stays under 1 just above the plasmon, is looked for only where the plasmon lies under 5 eV.", "At 633 nm, depending on the polarisation, it reflects 44% across c and 47% along c, a contrast of 4 points by the unrounded values.", "The absorption of a small sphere of it in water has no strong, clear peak between 0.5 and 5 eV, but rises to 100 μm² per μm³ by 5 eV. The sphere's plasmon needs ε₁ near −3.5 and a small ε₂.", "From 2.32 eV to 3.41 eV, ε₁ is negative for one polarisation and positive for another, and that is the widest of several such stretches. But to count as hyperbolic it has to be larger in size than ε₂ in both, and no such range is 0.05 eV wide. Within that stretch it comes nearest at 2.72 eV, where ε is 0.91 + 7.9i across c and −1.7 + 9.1i along c.", "The remaining notes are on the crystal's structure and ground state.", "The magnetic order is undecided, since a rougher run with opposed spins, which are slight within the atomic spheres, ended near or below parallel spins and wasn't followed up."]}, "run_times": {"this_property": ["r²SCAN single point with independent-particle optics (5 atoms, 588 k-points, 294-point k-mesh for the optics, 95 bands, k·p interpolation between the k-points, spin-polarised): 72 s on 4 vCPUs (AMD EPYC)."]}}